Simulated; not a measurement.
{"formula": "AlSiAsS", "space_group": "P3m1", "property": "effective masses", "method": {"name": "r²SCAN+rVV10 without spin–orbit coupling or phonons, as the bare bands' conductivity masses, averaged over each edge's carriers at 300 K", "program": "The DFT code and BoltzTraP2 26.3.1", "known_error": "In our tests against HSE06 with spin–orbit coupling, r²SCAN's mean masses were 8% off for the electrons of 12 semiconductors and 13% off for the holes of nine, which were mostly too light."}, "notes": ["A carrier's mass is the harmonic mean over directions.", "The distance to the next band is the least at one k-point, among the states within 0.1 eV of the edge.", "The remaining notes are on the crystal's structure and ground state.", "The gap in r²SCAN+rVV10 is typically 20 to 30% too narrow, by our tests."], "structure": {"cell": {"a": 3.641, "c": 7.882}, "sites": [["Al", "1a", 0, 0, 0], ["Si", "1a", 0, 0, 0.3082], ["As", "1b", "1/3", "2/3", 0.4474], ["S", "1c", "2/3", "1/3", 0.8759]], "relaxed_in": "r²SCAN+rVV10", "starting_structure": "a calculated one from the Alexandria database"}, "values": {"electron_mass_mₑ": 0.56, "electron_masses_by_direction_mₑ": {"in the ab plane": 0.64, "along c": 0.45}, "electron_density_of_states_mass_mₑ": 1.4, "effective_density_of_conduction_states_at_300_K_per_cm3": 4.2e+19, "conduction_bottom_at": "L", "distance_to_the_next_conduction_band_eV": 0.62, "hole_mass_mₑ": 0.55, "hole_masses_by_direction_mₑ": {"in the ab plane": 2.8, "along c": 0.21}, "hole_density_of_states_mass_mₑ": 1.3, "effective_density_of_valence_states_at_300_K_per_cm3": 3.7e+19, "valence_top_at": "A", "distance_to_the_next_valence_band_eV": 0.38}, "ground_state": {"method": "r²SCAN+rVV10", "program": "dft", "energy_above_hull_meV_per_atom": 102, "magnetic_order": "none"}, "run_times": {"this_property": ["r²SCAN+rVV10 single point with band energies, 6 runs (4 atoms, 144 k-points): from 8 s (bands at 69 k-points) to 13 s (bands at 320 k-points) on 4 vCPUs (AMD EPYC), summing to 63 s.", "BoltzTraP2, band interpolation and Boltzmann transport (4 atoms, 4 bands, 707 irreducible k-points): 55 s on 4 vCPUs (AMD EPYC).", "Together these used 7.9 vCPU-minutes."]}}